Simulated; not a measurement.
{"formula": "CdOsBr6", "space_group": "C2/m", "property": "Bader charges", "method": {"name": "r²SCAN+rVV10, with Bader's analysis of the density", "program": "our DFT code", "known_error": "In our tests on over 100 crystals, our DFT code's and VASP's mean charges of an element differed by 0.01 e in the median, and by about 0.3 e at most, in perchlorates, where our DFT code's match a calculation with all the electrons."}, "notes": ["A Bader charge is not an oxidation state: in a salt it's usually smaller, and in an alloy it also counts how the atoms share the space.", "Our own script averages the atoms' charges, and gives any maximum of the density on a bond between two like atoms of a non-metal or metalloid to those atoms.", "The values leave out spin–orbit coupling.", "The remaining notes are on the crystal's structure and ground state.", "Without a U, the gap in r²SCAN+rVV10 of a compound with moments on an open d shell can be several times too narrow.", "With spin–orbit coupling a gap in r²SCAN+rVV10 is usually too narrow, so it needn't be nearer the real one than the gap without.", "The magnetic orders were compared without spin–orbit coupling, which is strong on Os, and can change which is lowest.", "r²SCAN+rVV10 can choose the wrong magnetic order, or give one to a crystal that really has none."], "caution": "The crystal's structure or ground state is in some doubt; see the notes after the results.", "values": {"mean_charges_e": {"Cd": 1.04, "Os": 1.13, "Br": -0.36}, "mean_basin_volumes_Å3": {"Cd": 17.8, "Os": 15.4, "Br": 32.8}}, "structure": {"cell": {"a": 6.686, "b": 11.091, "c": 6.605, "beta": 109.97}, "sites": [["Cd", "2a", 0, 0, 0], ["Os", "2d", 0, 0.5, 0.5], ["Br", "4i", 0.2722, 0, 0.7202], ["Br", "8j", 0.2291, 0.3409, 0.7379]], "relaxed_in": "r²SCAN+rVV10", "starting_structure": "a calculated one from the Alexandria database"}, "ground_state": {"method": "r²SCAN+rVV10", "program": "our DFT code", "energy_above_hull_meV_per_atom": 47, "magnetic_order": "antiferromagnetic"}, "notes_on_the_results": {"notes": ["The remaining notes are on the crystal's structure and ground state.", "By the formula's charges, its Os has four 5d electrons, and in an octahedron spin–orbit coupling usually leaves such an ion with no moment (J = 0). So the real crystal may well have no moments on Os, and no order of them. In our tests K₂OsBr₆ and Ba₂YIrO₆ kept their moments even with the coupling, though both are really non-magnetic (Warzanowski et al., doi:10.1103/PhysRevB.108.125120, 2023; and Hammerath et al., arXiv:1707.06027, 2017)."]}, "run_times": {"this_property": ["Our DFT code, r²SCAN+rVV10 single point with Bader charges (16 atoms, 96 k-points, spin-polarised): 39 s on 16 vCPUs (Intel Xeon)."]}}